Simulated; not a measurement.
{"formula": "TiS3", "space_group": "P2_1/m", "property": "self-trapping of a carrier as a small polaron", "of": {"carrier": "electron"}, "method": {"name": "r²SCAN+rVV10 supercell at one k-point, searched from several distortions in PBEsol, with the carrier's self-interaction avoided by taking its energy from an orbital of the distorted, neutral cell and its forces from a run with a twentieth of it, and corrected for the cell's size", "program": "VASP 6.6.1, with our DFT code for the permittivities, and pydefect 0.10.1 for the correction", "known_error": "In 34 cases in oxides and halides, of which only three were free holes, it agreed with measurement on whether a carrier traps itself."}, "notes": ["A starting distortion around a single atom was calculated for Ti, and for no other element."], "caution": "The crystal's structure or ground state is in some doubt; see the notes after the results.", "values": {"trapping_energy_eV": 0.0}, "structure": {"cell": {"a": 4.996, "b": 3.403, "c": 8.818, "beta": 97.44}, "sites": [["Ti", "2e", 0.2155, 0.25, 0.3476], ["S", "2e", 0.0293, 0.25, 0.822], ["S", "2e", 0.6227, 0.25, 0.8254], ["S", "2e", 0.7381, 0.25, 0.4498]], "relaxed_in": "r²SCAN+rVV10", "starting_structure": "a measured one from the Crystallography Open Database"}, "ground_state": {"method": "r²SCAN+rVV10", "program": "our DFT code", "energy_above_hull_meV_per_atom": 0, "magnetic_order": "none"}, "notes_on_the_results": {"notes": ["The supercell has 48 atoms, and its images lie 9.6 Å apart. In that cell, at one mean-value k-point, away from Γ, VASP relaxed two starting distortions with PBEsol, in which none bound the electron, and then the likeliest that hadn't stayed localised with r²SCAN+rVV10. In r²SCAN+rVV10, at that k-point, the undistorted cell's lowest empty orbital is 94% on Ti and 6% on S, counting only what lies within spheres about the atoms, which would miss much of it if it is s-like.", "No self-trapped electron was found. Held on and around one S (one with 1 S and 2 Ti neighbours), it costs 0.6 eV more than a free one in PBEsol. From the likeliest other starting structure it spread too far to count as localised in both functionals, even when the forces that it exerts on the atoms were artificially increased. So the trapping energy is given as 0. A large polaron, wider than the cell, isn't ruled out.", "The remaining notes are on the crystal's structure and ground state.", "Learned potentials relaxed some other structures of this formula and put them higher, and DFT didn't calculate them, so one may still be lower.", "In r²SCAN+rVV10, a gap as narrow as this crystal's is often half the real one, or less."]}, "run_times": {"this_property": ["Our DFT code, r²SCAN single point, 2 runs (8 atoms): 4 s (72 k-points) and 7 s (288 k-points) on 4 vCPUs.", "Our DFT code, r²SCAN single point with band energies, 3 runs (8 atoms, 150 k-points): from 7 s (bands at 22 k-points) to 11 s (bands at 244 k-points) on 4 vCPUs, summing to 26 s.", "Our DFT code, r²SCAN DFPT permittivity and Born charges with their ground state (8 atoms, 70 k-points): 3.3 min on 4 vCPUs (Intel Xeon 6975P-C).", "Our DFT code, r²SCAN DFPT Γ-point phonons with their ground state (8 atoms, 70 k-points): 9.9 min on 4 vCPUs (Intel Xeon 6975P-C).", "pydefect, finite-size charge corrections: 5 s on 4 vCPUs (AMD EPYC)."]}}